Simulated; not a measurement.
{"formula": "Ca5In2P6", "space_group": "Pbam", "property": "Bader charges", "method": {"name": "r²SCAN, with Bader's analysis of the density", "program": "our DFT code", "known_error": "In our tests on over 100 crystals, our DFT code's and VASP's mean charges of an element differed by 0.01 e in the median, and by about 0.3 e at most, in perchlorates, where our DFT code's match a calculation with all the electrons."}, "notes": ["Sites are numbered by element in the order of the structure's list, and are given only where an element's atoms differ by 0.05 e or more.", "A Bader charge is not an oxidation state: in a salt it's usually smaller, and in an alloy it also counts how the atoms share the space.", "Our own script averages the atoms' charges, and gives any maximum of the density on a bond between two like atoms of a non-metal or metalloid to those atoms."], "values": {"mean_charges_e": {"Ca": 1.44, "In": 0.71, "P": -1.44}, "charges_of_unlike_sites_e": {"P1": -1.39, "P2": -1.22, "P3": -1.71}, "mean_basin_volumes_Å3": {"Ca": 14.0, "In": 20.7, "P": 32.2}}, "structure": {"cell": {"a": 11.22, "b": 13.04, "c": 4.158}, "sites": [["Ca", "2a", 0, 0, 0], ["Ca", "4g", 0.0883, 0.2528, 0], ["Ca", "4g", 0.1809, 0.5101, 0], ["In", "4h", 0.1667, 0.7154, 0.5], ["P", "4g", 0.1602, 0.826, 0], ["P", "4h", 0.0248, 0.4159, 0.5], ["P", "4h", 0.1518, 0.0991, 0.5]], "relaxed_in": "r²SCAN", "starting_structure": "a calculated one from the Alexandria database"}, "ground_state": {"method": "r²SCAN", "program": "our DFT code", "energy_above_hull_meV_per_atom": 6, "magnetic_order": "none"}, "notes_on_the_results": {"notes": ["The remaining notes are on the crystal's structure and ground state.", "At its size, the gap in r²SCAN is typically 20 to 40% too narrow, by our tests, and can be under half the real one."]}, "run_times": {"this_property": ["Our DFT code, r²SCAN single point with Bader charges (26 atoms, 72 k-points): 19 s on 16 vCPUs (AMD EPYC)."]}}